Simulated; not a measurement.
{"formula": "Hf3Pt12In", "space_group": "P4/mmm", "property": "electric field gradients and quadrupole couplings", "method": {"name": "r²SCAN", "program": "dft", "known_error": "These runs use's own PAW data, which differ from the ground state's."}, "notes": ["The gradients are for atoms at rest. Vzz is the tensor's principal value of largest size. A coupling is the size of eQVzz/h, for the isotope's tabulated quadrupole moment Q (Stone, IAEA, INDC(NDS)-0833, 2021). A site's number counts its element's sites in the structure's order.", "Spin–orbit coupling is left out, which can move the gradients at and beside Hf, Pt and In. In our tests it moved some heavy elements' by next to nothing, and Bi's in Bi₂Se₃ by over half."], "caution": "Some of these results are doubtful; see the notes after them.", "structure": {"cell": {"a": 4.01, "c": 16.026}, "sites": [["Hf", "1a", 0, 0, 0], ["Hf", "2g", 0, 0, 0.2517], ["Pt", "1c", 0.5, 0.5, 0], ["Pt", "1d", 0.5, 0.5, 0.5], ["Pt", "2h", 0.5, 0.5, 0.2482], ["Pt", "4i", 0, 0.5, 0.1241], ["Pt", "4i", 0, 0.5, 0.3713], ["In", "1b", 0, 0, 0.5]], "relaxed_in": "r²SCAN", "starting_structure": "a calculated one from the Alexandria database"}, "values": {"sites": {"Hf1": {"Vzz_1e21_V_per_m2": null}, "Hf2": {"Vzz_1e21_V_per_m2": null}, "Pt1": {"Vzz_1e21_V_per_m2": -9.23, "asymmetry": 0.0, "Vzz_axis": "along c"}, "Pt2": {"Vzz_1e21_V_per_m2": -11.3, "asymmetry": 0.0, "Vzz_axis": "along c"}, "Pt3": {"Vzz_1e21_V_per_m2": -8.96, "asymmetry": 0.0, "Vzz_axis": "along c"}, "Pt4": {"Vzz_1e21_V_per_m2": -8.82, "asymmetry": 0.02, "Vzz_axis": "at right angles to c"}, "Pt5": {"Vzz_1e21_V_per_m2": -11.7, "asymmetry": 0.05, "Vzz_axis": "at right angles to c"}, "In": {"Vzz_1e21_V_per_m2": 2.16, "asymmetry": 0.0, "isotope": "115In", "quadrupole_coupling_size_MHz": 40.3, "highest_NQR_line_MHz": 6.71}}}, "ground_state": {"method": "r²SCAN", "program": "dft", "energy_above_hull_meV_per_atom": 0, "magnetic_order": "none"}, "notes_on_the_results": {"notes": ["In 10²¹ V/m², Vzz comes out as −0.47 (asymmetry 0.00) at Hf1 and −0.44 (asymmetry 0.00) at Hf2. That isn't given as a value, since it changes much with the k-points.", "By Löwdin's projections in the DFT code, Pt1's d orbitals hold 8.97 electrons, and dxy + dx²−y² − (dxz + dyz)/2 − dz² is −0.01, with z along the axis of Vzz; Pt2's d orbitals hold 9.07 electrons, and dxy + dx²−y² − (dxz + dyz)/2 − dz² is +0.04, with z along the axis of Vzz; Pt5's d orbitals hold 9.00 electrons, and dxy + dx²−y² − (dxz + dyz)/2 − dz² is +0.01, with z along the axis of Vzz. These counts move charge from anions to cations, so they compare only between sites with like neighbours, and to about 0.03 electron. A positive imbalance makes Vzz more positive, but uneven p orbitals, which aren't counted, often outweigh it.", "The gradient at Pt1, Pt2, Pt3, Pt4 and Pt5 is what is left of large parts that cancel.", "At In, a coarser mesh of k-points may change the gradient by up to a quarter, or by 0.04 × 10²¹ V/m² where it is small.", "We haven't compared a gradient at Pt1, Pt2, Pt3, Pt4 and Pt5 with measurement, so the known error doesn't cover it."]}, "run_times": {"this_property": ["r²SCAN single point with electric field gradients (16 atoms, 726 k-points): 2.4 min on 4 vCPUs (Intel Xeon).", "r²SCAN single point with electric field gradients on a coarser k-mesh as a check (16 atoms, 324 k-points): 61 s on 4 vCPUs (Intel Xeon).", "r²SCAN single point (16 atoms, 864 k-points): 36 s on 16 vCPUs (AMD EPYC).", "Together these used 23 vCPU-minutes."]}}